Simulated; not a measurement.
{"formula": "Tl3AsS4", "space_group": "Pnma", "property": "relaxed structure and ground state", "method": {"name": "AM05", "program": "VASP 6.6.1", "in_general": "The crystal is relaxed with density functional theory in VASP, a plane-wave PAW code, using AM05, a GGA functional, with spin. DFT starts from a learned potential's guess (PET-MAD or PET-OMat) where that lies near the starting structure, and from the starting structure too where the guess goes far. A few collinear magnetic orders are tried wherever a moment survives, and the relaxation keeps the starting symmetry unless such an order lowers it. All this is at 0 K, for perfectly ordered crystals, without zero-point energy, spin–orbit coupling, a Hubbard U or long-range dispersion forces. VASP gives the energies, forces and stresses, and our own optimiser moves the atoms and the cell, with the stress corrected for the finite cutoff.", "caveats": ["Spin–orbit coupling, which is left out, may narrow this gap. In our tests on 202 insulators with thallium, pooled over methods from PBE and r²SCAN to hybrids and G₀W₀, it took 0.15 eV off the gap in the median, and up to 1.0."]}, "structure": {"cell": {"a": 9.103, "b": 10.866, "c": 9.171}, "sites": [["Tl", "4c", 0.0951, 0.25, 0.1077], ["Tl", "8d", 0.0732, 0.5548, 0.3057], ["As", "4c", 0.2182, 0.25, 0.5278], ["S", "4c", 0.1895, 0.25, 0.7659], ["S", "4c", 0.4997, 0.25, 0.0669], ["S", "8d", 0.1581, 0.5867, 0.967]], "relaxed_in": "AM05", "starting_structure": "a measured one from the Crystallography Open Database", "before_relaxation": {"space_group": "Pnma", "cell": {"a": 8.894, "b": 10.855, "c": 9.079}, "sites": [["Tl", "4c", 0.1163, 0.25, 0.1094], ["Tl", "8d", 0.0612, 0.5494, 0.3042], ["As", "4c", 0.2193, 0.25, 0.5256], ["S", "4c", 0.194, 0.25, 0.7662], ["S", "4c", 0.496, 0.25, 0.068], ["S", "8d", 0.1557, 0.5869, 0.9646]]}}, "values": {"volume_Å3_per_atom": 28.35, "density_g_per_cm3": 5.98, "band_gap_eV": 1.59, "least_direct_gap_eV": 1.68, "magnetic_order": "none"}, "measured": ["Measured at an unlisted temperature: a = 8.894 Å, b = 10.855 Å and c = 9.079 Å (Wilson et al., American Mineralogist 78, 1096, 1993; COD 9001566). The relaxed volume is 3.5% larger. In the measured cell, the relaxed fractional coordinates put every atom within 0.19 Å of its measured place."], "notes_on_the_results": {"notes": ["Relaxed Tl₃AsS₄: space group Pnma, 32 atoms in the primitive cell, 28.35 Å³ per atom, 5.98 g/cm³", "Neighbours: Tl1 has 4 S (2 at 2.99, 1 at 3.11 and 1 at 3.25 Å) and 2 Tl at 3.78 Å [TlS₄, with angles of 73, 89, 90 and 179°; 1 more S at 3.70 Å]. Tl2 has 7 S at 3.05 to 3.61 Å and 1 Tl at 3.78 Å [1 more S at 4.33 Å]. As has 4 S (3 at 2.17 and 1 at 2.20 Å) [AsS₄ tetrahedron]. S1 has 1 As at 2.20 Å and 5 Tl (2 at 3.05, 1 at 3.25 and 2 at 3.26 Å). S2 has 1 As at 2.17 Å and 5 Tl (1 at 3.11, 2 at 3.27 and 2 at 3.58 Å). S3 has 1 As at 2.17 Å and 4 Tl at 2.99 to 3.61 Å. The shortest Tl–As distance is 3.65 Å.", "Elemental S couldn't be calculated in AM05, so there is no formation energy.", "Magnetism: no moments survive from a start with parallel spins.", "Band gap (AM05): 1.59 eV, indirect, from the zone-boundary point k = (0, 0, 0.5) to a point near k = (0.25, 0, 0). The least direct gap is 1.68 eV, at a point near k = (0.17, 0, 0). Spin–orbit coupling, which is left out, may narrow this gap. In our tests on 202 insulators with thallium, pooled over methods from PBE and r²SCAN to hybrids and G₀W₀, it took 0.15 eV off the gap in the median, and up to 1.0. Here k is in the reciprocal axes of the conventional cell."]}, "run_times": {"this_calculation": ["The learned potential PET-MAD, first guess at the structure, which DFT may not use (32 atoms): 12 s on 4 vCPUs (Intel Xeon).", "VASP, AM05 single point (32 atoms, 8 k-points, spin-polarised, light settings): 3.5 min on 32 vCPUs (AMD EPYC).", "The learned potential PET-OMat, finite-difference Hessian to precondition DFT's relaxation, 2 runs (32 atoms): 10 to 19 s each on 4 vCPUs (AMD EPYC).", "VASP, AM05 relaxation, 2 runs (32 atoms): 10 min (8 k-points, 5 steps) and 13 min (36 k-points, 3 steps) on 32 vCPUs.", "VASP, AM05 single point with band energies (32 atoms, 3×3×3 k-mesh, bands at 90 k-points): 21 min on 32 vCPUs (Intel Xeon).", "Together these used 25 vCPU-hours."]}}